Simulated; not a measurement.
{"property": "XPS core-level shifts at a defect", "host": "rock-salt MgO", "formula": "MgO", "space_group": "Fm-3m", "defect": "F on a site of O", "symbol": "F_O(+1)", "charge": 1, "series": ["Core-level shifts of the host's atoms around a guest on a site of O in rock-salt MgO"], "method": "Every value is calculated by DFT, and not measured, in the plane-wave PAW program VASP 6.6.1. The cell has 160 sites, on a lattice from r²SCAN in our DFT code, with one mean-value k-point, a cutoff of 410 eV and the PAW files F, Mg_GW and O. The start is the lowest state of this charge in an earlier search of many sites, shapes and spins, in r²SCAN and HSE06. Its relaxation is in the meta-GGA r²SCAN, as a closed shell. That state's bonds, charges and core levels are used to choose at most three atoms, within 5.5 Å of the defect. On that structure, r²SCAN, the screened hybrid HSE06 and the GGA PBEsol give each one's binding energy as the difference of two total energies (ΔSCF), without and with a whole core hole. Its electron leaves the cell, the valence electrons relax, and the atoms and the other core electrons are held. The hole has no spin, and there is no spin–orbit coupling. Such an energy holds a constant of the PAW file, so only its shift is given, from a reference in the same supercell. Our own code aligns each cell with the perfect one by its far atoms' core levels, and takes out the potential of a charged defect's images, as Kumagai and Oba's point charges (Phys. Rev. B 89, 195205) in the crystal's calculated static permittivity. Bader charges are from critic2, with the smooth valence density summed in the whole density's basins, so they can differ from all-electron ones. The warm-ups start from neutral atoms' density, which in a charged cell draws a harmless warning from VASP's mixer (BRMIX).", "definitions": "A positive shift is to a higher binding energy. It's that between two peaks of one sample, with one Fermi level, in the limit of few defects. A defect that moves the Fermi level also moves all the peaks together, which isn't counted. A charged defect's own potential is counted, with no screening by free carriers or by a nearby defect of the other sign. The initial-state part is from the Kohn–Sham core level in the ground state, and the screening part is the rest, which is negative where the electrons screen the hole better than at the reference. The final state is the one that an SCF with a closed shell reached, and there are no satellites, widths or intensities. Few atoms lie beside a dilute defect, so a shift doesn't show that its peak could be seen. A small v is a vacancy.", "lab_check": "This method missed its lab check, whose mark was a mean miss of 25%. On 36 shifts of a host's atom with one or two known bonds changed, r²SCAN's mean miss was 0.63 eV, or 56% of the measured shifts' mean size (59% in HSE06 and 52% in PBEsol). Of the 34 that were measured at 0.3 eV or more, it gave 33 the right sign and 1 almost no shift, but it gave the smaller shift of Si–H in silicon the wrong sign. All are lines of O, C, Si, Ge or As, so no metal's line was checked, and none was measured at a lone defect in a bulk crystal. They are of the same bond at a surface, at an interface or in a film, where its strain, screening and charge differ. Our shift was too large in 13 of the 14 where our defect was charged (mostly O–H), and too small in 15 of the 22 where it was neutral. On 6 shifts between two forms of a guest, mostly in heavily doped or implanted samples, r²SCAN's mean miss was 2.55 eV (89%), with every sign right. Most of that miss is from two shifts in SiO₂ between forms of opposite charge, which it made about 2.5 times too large.", "known_error": "In our tests in r²SCAN, a cell about twice as large moved 35 shifts at 16 charged defects by a mean 0.02 eV (1.5% of their mean size) and at most 0.08, and 12 shifts at 6 neutral ones by a mean 0.04 eV (6%) and at most 0.15, at a deep defect in silicon. A cutoff of 600 eV with harder PAW files for the light elements moved 20 shifts by a mean 0.01 eV (0.7%). Like atoms' core levels in the perfect cells differ by up to 0.04 eV, and mostly by under 0.01, so a shift of under 0.1 eV means little. Searching 61 defects again, with three times the random moves, found a lower state at 7 of their 183 stable charges (4%).", "notes": ["F's own line isn't given, as this defect is the reference for F's other forms in this crystal.", "In our test on one pair of gas molecules, the frozen core of this PAW file for Mg made the Mg 2p shift 13% larger than all-electron ΔSCF's in PySCF."], "lines": [{"line": "Mg 2p", "atom": "Mg5", "which": "the Mg whose bonds the defect changes most, or one of several such, which is on or near a site of its own, 2.2 Å from the nearest part of the defect", "neighbours_in_r²SCAN": "5 O at 2.01 to 2.08 Å and 1 F at 2.21 Å", "Bader_charge_in_r²SCAN_e": 1.67, "against": "the line of Mg in the perfect crystal", "shift_eV": {"r²SCAN": 0.74, "HSE06": 0.74, "PBEsol": 0.72}, "agreement_between_methods": "The three methods agree on the sign. They span 0.02 eV, or 3% of their mean size.", "parts_in_r²SCAN_eV": {"initial_state": 0.71, "screening": 0.03}, "alignment_and_images_included_in_r²SCAN_eV": 0.36, "reference_sites_in_r²SCAN": [{"neighbours": "6 O at 2.10 Å", "Bader_charge_e": 1.67}]}, {"line": "O 1s", "atom": "O10", "which": "of the O at and around the defect, the one with the largest initial-state shift, which is on or near a site of its own, 2.9 Å from the nearest part of the defect", "neighbours_in_r²SCAN": "6 Mg at 2.08 to 2.14 Å", "Bader_charge_in_r²SCAN_e": -1.66, "against": "the line of O in the perfect crystal", "shift_eV": {"r²SCAN": 0.48, "HSE06": 0.48, "PBEsol": 0.47}, "agreement_between_methods": "The three methods agree on the sign. They span 0.01 eV, or 2% of their mean size.", "parts_in_r²SCAN_eV": {"initial_state": 0.49, "screening": -0.01}, "alignment_and_images_included_in_r²SCAN_eV": 0.36, "reference_sites_in_r²SCAN": [{"neighbours": "6 Mg at 2.10 Å", "Bader_charge_e": -1.67}]}], "structure_in_r²SCAN": {"shape": "One F lies on a 6-fold site of O, with 6 Mg at 2.21 Å.", "largest_force_eV_per_Å": 0.02, "triplet_above_the_closed_shell_at_this_structure_and_k_point_eV": 6.09, "nearest_and_most_shifted_atoms": {"columns": "atom, x, y and z (Å from the defect's middle), Bader charge (e), and initial-state shift (eV; Mg 2p and O 1s) from its own site in the perfect crystal, or for one of the defect's own atoms from its reference", "rows": ["F1 0.000 0.000 0.000 -0.94 –", "Mg2 0.000 0.000 2.209 +1.67 +0.70", "Mg3 -2.209 0.000 -0.001 +1.67 +0.70", "Mg4 2.210 0.001 0.000 +1.67 +0.70", "Mg5 0.000 0.000 -2.210 +1.67 +0.71", "Mg6 0.000 -2.210 -0.001 +1.67 +0.70", "Mg7 0.000 2.211 -0.001 +1.67 +0.70", "O8 -2.077 0.000 2.076 -1.66 +0.49", "O9 2.077 0.000 2.077 -1.66 +0.49", "O10 2.077 0.000 -2.077 -1.66 +0.49", "O11 -2.077 0.000 -2.078 -1.66 +0.49", "O12 0.000 -2.078 2.077 -1.67 +0.49", "O13 -2.077 -2.078 -0.001 -1.66 +0.49", "O14 0.000 2.079 2.077 -1.66 +0.49", "O15 2.078 -2.078 0.000 -1.66 +0.49", "O16 -2.077 2.079 -0.001 -1.66 +0.49"]}, "primitive_cell_Å": ["2.1019 -2.1019 0.0000", "-2.1019 0.0000 -2.1019", "2.1019 2.1019 0.0000"], "supercell_matrix": [[1, 4, 5], [-1, -2, 3], [3, -2, -1]], "nearest_image_Å": 12.6}, "run_times": ["r²SCAN relaxation in VASP, with core levels and a triplet's single point (160 atoms): 283 s on 16 vCPUs (Intel Xeon).", "r²SCAN relaxation of the perfect cell in VASP, with core levels and Bader charges (160 atoms): 262 s on 16 vCPUs (AMD EPYC).", "r²SCAN single point in VASP, and its Bader charges in critic2, 2 runs (160 atoms): 228 to 300 s each on 16 vCPUs (AMD EPYC).", "r²SCAN single points without a core hole and with each, in VASP, from a semilocal warm-up, 3 runs (160 atoms): 244 to 358 s each on 16 vCPUs (AMD EPYC).", "HSE06 single point without a core hole, in VASP, from a semilocal warm-up, 2 runs (160 atoms): 462 to 522 s each on 16 vCPUs (AMD EPYC).", "HSE06 single point with a core hole, in VASP, from a semilocal warm-up, 4 runs (160 atoms): 508 to 730 s each on 16 vCPUs (AMD EPYC).", "PBEsol single points without a core hole and with each, in VASP, from a semilocal warm-up, 3 runs (160 atoms): 115 to 170 s each on 16 vCPUs (AMD EPYC).", "PBEsol single point without a core hole, in VASP, from a semilocal warm-up (160 atoms): 59 s on 16 vCPUs (AMD EPYC)."]}